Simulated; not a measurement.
{"formula": "Ta2NiPd6", "space_group": "P4_2/mnm", "property": "relaxed structure and formation energy", "method": {"name": "r²SCAN", "program": "dft", "known_error": "On alloys and other crystals with few anions or none in our tests, it missed measured formation enthalpies by 0.05 eV per atom and volumes by 1.5% on average. Its competing phases and elements may have used any of our builds. Put on one zero, their energies agreed within 0.13 meV per atom in nine of ten, but about one magnetic run in fifty ended in another state."}, "notes": ["A learned potential took the relaxation's first steps, and DFT finished it. No distortion of lower symmetry was looked for, except any that an order of spins or orbitals brings, so the crystal may be unstable against one.", "The values with spin–orbit coupling rest on a further run, with no atom moved. All the others leave it out.", "The hull is built from a list of measured and predicted phases of these elements, in the same method. Most of those were relaxed by a learned potential and then loosely by DFT, which in a few left the potential's cell as it was.", "In our tests the cohesive energies of 22 transition metals missed by 0.4 eV per atom on average, and a compound carries its elements' errors in proportion.", "The states at the Fermi level are averaged over about 0.1 eV.", "A label such as Pd1 counts that element's sites, in the structure's order.", "The formation energy is relative to bcc Ta, ferromagnetic fcc Ni and fcc Pd (ferromagnetic in r²SCAN, unlike the real metal; the moments lower that metal by about 10 meV per Pd atom).", "Our list of phases has no other structure of this formula, so none was compared."], "structure": {"cell": {"a": 8.273, "c": 3.885}, "sites": [["Ta", "4f", 0.3338, 0.3338, 0], ["Ni", "2a", 0, 0, 0], ["Pd", "4g", 0.3411, 0.6589, 0], ["Pd", "8i", 0.0024, 0.6757, 0]], "relaxed_in": "r²SCAN", "before_relaxation": {"source": "a calculated one from the Alexandria database", "space_group": "P4_2/mnm", "cell": {"a": 8.363, "c": 3.916}, "sites": [["Ta", "4f", 0.3334, 0.3334, 0], ["Ni", "2a", 0, 0, 0], ["Pd", "4g", 0.341, 0.659, 0], ["Pd", "8i", 0.0023, 0.6756, 0]]}}, "values": {"formation_energy_eV_per_atom": -0.404, "energy_above_hull_meV_per_atom": 34, "cohesive_energy_eV_per_atom": 5.42, "band_gap_eV": 0.0, "states_at_fermi_level_per_eV_per_atom": 0.48, "unenhanced_sommerfeld_coefficient_mJ_per_K2_per_mol_of_atoms": 1.13, "density_g_per_cm3": 13.23, "volume_Å3_per_atom": 14.77, "magnetic_order": "none", "formation_energy_with_spin_orbit_eV_per_atom": -0.405, "band_gap_with_spin_orbit_eV": 0.0, "states_at_fermi_level_with_spin_orbit_per_eV_per_atom": 0.49, "dimensions_of_bonding": 3, "is_polar": false, "nearest_neighbours_Å": {"Ni–Pd": 2.68, "Ta–Pd": 2.69}, "neighbours": {"Ta": "10 Pd at 2.69 to 2.82 Å and 2 Ni at 2.75 Å [cuboctahedron]", "Ni": "8 Pd (4 at 2.68 and 4 at 2.69 Å) and 4 Ta at 2.75 Å [cuboctahedron]", "Pd1": "2 Ni at 2.69 Å, 4 Ta (2 at 2.69 and 2 at 2.82 Å) and 6 Pd (4 at 2.72 and 2 at 2.81 Å) [cuboctahedron]", "Pd2": "1 Ni at 2.68 Å, 3 Ta (2 at 2.71 and 1 at 2.78 Å) and 8 Pd at 2.72 to 2.91 Å [cuboctahedron]"}, "shortest_distances_of_other_pairs_Å": {"Ta–Ta": 3.88, "Ni–Ni": 3.88}, "lowest_mixture_of_other_formulas": [{"formula": "TaPd3", "space_group": "I4/mmm", "share_of_atoms": 0.667, "formation_energy_eV_per_atom": -0.481, "structure_is_from": "the Materials Project"}, {"formula": "TaPd5", "space_group": "Cmmm", "share_of_atoms": 0.167, "formation_energy_eV_per_atom": -0.4, "structure_is_from": "Alexandria"}, {"formula": "TaNi4Pd", "space_group": "F-43m", "share_of_atoms": 0.167, "formation_energy_eV_per_atom": -0.306, "structure_is_from": "Alexandria"}], "energy_above_that_mixture_meV_per_atom": 34}, "notes_on_the_results": {"notes": ["No lower state came from starting with parallel or opposed spins."]}, "run_times": {"relaxation_and_ground_state": ["The learned potential PET-OMat, first guess at the structure, which DFT may not use (18 atoms): 11 s on 4 vCPUs (AMD EPYC).", "r²SCAN single point, 7 runs (18 atoms): from 24 s (108 k-points, light settings) to 84 s (350 k-points) on 4 vCPUs (Intel Xeon), summing to 5.2 min.", "r²SCAN single point, 3 runs (spin-polarised, light settings): from 12 s (18 atoms, 108 k-points) to 54 s (36 atoms, 80 k-points) on 16 vCPUs (Intel Xeon), summing to 1.8 min.", "r²SCAN relaxation (18 atoms, 160 k-points, 5 steps): 21 s on 16 vCPUs (Intel Xeon).", "r²SCAN single point with band energies (18 atoms, 160 k-points, bands at 109 k-points): 22 s on 16 vCPUs (Intel Xeon).", "r²SCAN single point with density of states (18 atoms, 64 k-points, 512-point k-mesh for the density of states): 12 s on 16 vCPUs (Intel Xeon).", "r²SCAN+SOC single point with density of states (18 atoms, 64 k-points, 512-point k-mesh for the density of states): 50 s on 16 vCPUs (Intel Xeon).", "Together these used 78 vCPU-minutes."]}}